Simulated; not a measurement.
{"material": "amorphous B₆₀H₃₄Si₆ at 1.976 g/cm³", "family": "covalent amorphous films", "design": {"base": "B", "second": "H", "second_percent": 34, "third": "Si", "third_percent": 6, "fourth": null, "fourth_percent": 0, "packing": 97}, "nominal_atomic_percent": {"B": 60.0, "H": 34.0, "Si": 6.0}, "method": "One cell of this glass, which learned potentials quenched from the melt and DFT then relaxed. One cell's values scatter about the glass's. Springs hindered gas molecules from forming while it was hot, and where there is Si they also hinder any O from bonding to C or H. The density is an input. So fast a quench leaves far more dangling bonds than a real film has, and the composition may really crystallise or unmix. VASP then calculated the cells in r²SCAN+rVV10 at one k-point, without spin. A cell counts as relaxed if no force is over 0.15 eV/Å. A learned potential proposes how the ions follow a strain or a field, and directions in which it slides are pinned. That can leave one cell's modulus a fifth too high. The moduli are Voigt's averages, an upper bound. Neighbours are counted within 0.4 Å of the sum of their covalent radii but not across four-membered rings, and their means are over the atoms other than hydrogen. The mean bond length averages each kind of bond's median, and leaves out bonds to hydrogen. The formation energy is from the elements' crystals and molecules, whose runs had their own cutoff and k-meshes, with no correction. The electrons' responses are plain r²SCAN's. The spectrum is of independent electrons on a finer mesh, with the empty bands raised by HSE06's shift. The index is at 633 nm, from ε∞ in a finite field, with that spectrum's dispersion. A defect's absorption can pull a cell's index below √ε∞.", "check_against_measurements": {"summary": "Against measurements on deposited films, at their measured densities, this method's mean error, and its root-mean-square error in a change, were: Young's modulus 15% high and 31% (9 cases, and 4 with no value); index 31% high and 76% (10 cases, and 7 with no value); dielectric constant κ 4% low and 23% (13 cases, and 1 with no value). Over amorphous materials of all sorts, they were 1% high and 2% for 50 bond lengths, and 1% high and 13% for 53 coordination numbers. The index did no better than predicting no change. No formation energy or thermal conductivity was compared.", "properties": {"Young's modulus": {"bar": "missed, with an error in a change of 31%, against a bar of 22% and 143% for predicting no change", "least_change_taken_as_resolved": "37%"}, "dielectric constant κ": {"bar": "missed, with an error in a change of 23%, against a bar of 15% and 40% for predicting no change", "least_change_taken_as_resolved": "27%"}, "mean bond length": {"bar": "missed, with an error in a change of 2.7% among films, against a bar of 2% and 22% for predicting no change", "least_change_taken_as_resolved": "4%"}, "mean coordination number": {"bar": "missed, with an error in a change of 13% (15% among films), against a bar of 10% and 69% for predicting no change", "least_change_taken_as_resolved": "17%"}}, "failed": {"refractive index": "an error in a change of 76%, against a bar of 3.5% and 18% for predicting no change"}}, "atoms_in_the_cell": {"B": 78, "H": 44, "Si": 8}, "density_g_per_cm3": 1.976, "youngs_modulus_gpa": 170.411, "mean_coordination": 5.919, "mean_bond_length_angstrom": 1.806, "formation_energy_ev_per_atom": 0.079, "pressure_gpa": 5.558, "static_dielectric_constant": 10.168, "refractive_index": 2.985, "bulk_modulus_gpa": 105.143, "shear_modulus_gpa": 69.28, "electronic_dielectric_constant": 7.31, "hse06_gap_between_levels_at_gamma_ev": 1.286, "failures": [], "structure_from_the_learned_potential": {"cubic_cell_side_angstrom": 9.777, "positions_angstrom": {"B": [[3.365, 0.885, 4.355], [8.3, 7.79, 3.329], [5.926, 0.007, 3.09], [8.505, 7.166, 4.952], [0.953, 9.12, 0.989], [3.182, 7.347, 8.875], [5.472, 9.6, 6.119], [3.524, 6.989, 0.814], [1.476, 7.35, 8.591], [4.702, 9.548, 4.413], [4.484, 7.708, 4.597], [0.519, 1.539, 3.263], [6.284, 2.348, 0.525], [3.203, 3.783, 3.606], [4.331, 8.318, 0.034], [3.401, 2.084, 3.117], [8.227, 8.763, 6.119], [2.393, 9.531, 1.817], [7.043, 6.948, 4.163], [0.993, 1.253, 6.217], [0.907, 4.11, 5.542], [6.658, 8.62, 6.912], [5.642, 6.46, 5.07], [5.966, 2.134, 8.519], [6.366, 0.631, 4.758], [4.822, 8.423, 3.049], [7.33, 1.585, 7.594], [2.838, 3.68, 5.504], [9.072, 8.709, 4.545], [9.741, 2.651, 6.082], [7.127, 1.097, 9.289], [1.819, 2.516, 2.462], [7.756, 9.494, 3.38], [1.618, 2.813, 6.553], [5.344, 7.795, 6.163], [8.282, 1.87, 0.669], [2.119, 0.409, 0.114], [7.982, 5.407, 8.823], [8.227, 0.364, 5.008], [9.255, 4.271, 8.34], [6.621, 8.132, 2.784], [1.509, 0.558, 4.635], [6.442, 5.194, 9.731], [3.879, 2.518, 4.673], [0.362, 4.496, 3.852], [5.584, 3.731, 9.237], [1.646, 4.252, 2.776], [9.396, 2.992, 4.335], [6.444, 4.798, 8.078], [2.496, 6.608, 7.367], [3.725, 0.02, 0.688], [7.021, 7.214, 5.936], [0.25, 3.248, 2.686], [2.057, 7.659, 1.639], [2.201, 0.865, 3.043], [1.289, 8.986, 8.991], [3.73, 8.398, 1.745], [2.046, 6.501, 0.178], [6.118, 4.01, 1.139], [7.71, 4.76, 1.212], [9.598, 1.372, 4.939], [5.512, 6.884, 3.445], [1.988, 4.783, 4.352], [8.609, 2.844, 7.363], [7.344, 3.115, 1.89], [7.149, 3.427, 3.564], [8.943, 3.392, 1.379], [7.916, 4.428, 7.307], [9.197, 8.183, 1.108], [9.158, 4.607, 0.197], [2.779, 1.65, 5.896], [8.694, 1.517, 8.648], [6.724, 3.192, 7.298], [0.751, 7.606, 0.307], [9.52, 2.918, 9.516], [7.118, 0.408, 6.361], [1.009, 8.727, 4.753], [3.203, 9.284, 8.836]], "H": [[3.547, 4.293, 6.225], [0.937, 6.7, 7.691], [4.869, 1.666, 8.238], [6.741, 7.828, 1.645], [8.179, 8.399, 0.551], [1.993, 5.332, 0.118], [0.226, 5.322, 0.563], [0.47, 4.739, 7.935], [9.031, 7.419, 2.282], [8.112, 4.88, 6.243], [5.465, 8.217, 9.504], [5.281, 5.989, 2.701], [6.833, 9.752, 9.548], [3.823, 6.61, 8.098], [4.421, 3.854, 9.067], [9.283, 6.397, 5.369], [5.889, 6.223, 0.124], [0.926, 8.394, 5.973], [5.286, 5.382, 5.4], [2.236, 5.933, 4.491], [7.205, 4.608, 3.736], [0.586, 5.031, 6.205], [3.493, 4.011, 1.01], [7.848, 5.648, 1.973], [3.046, 9.077, 6.297], [3.384, 7.12, 4.472], [1.653, 7.106, 2.601], [2.163, 2.537, 1.298], [6.697, 8.419, 8.074], [1.802, 4.969, 1.872], [4.792, 7.327, 7.082], [8.12, 3.025, 4.371], [1.828, 3.139, 7.681], [8.229, 6.565, 8.723], [5.689, 5.485, 7.492], [4.268, 2.2, 2.228], [9.076, 8.671, 7.071], [1.448, 7.79, 4.095], [2.783, 3.229, 9.343], [7.38, 6.407, 6.692], [2.479, 5.436, 7.334], [9.419, 5.406, 3.694], [4.112, 5.974, 1.217], [5.999, 3.272, 6.259]], "Si": [[5.858, 2.546, 4.731], [9.042, 0.51, 1.985], [1.647, 2.329, 9.563], [4.4, 4.471, 2.073], [3.898, 0.483, 7.177], [2.516, 7.795, 5.72], [0.188, 0.24, 7.779], [5.197, 1.038, 1.51]]}}, "structure_relaxed_by_dft": {"cubic_cell_side_angstrom": 9.777, "positions_angstrom": {"B": [[3.372, 0.833, 4.395], [8.22, 7.79, 3.299], [5.923, 9.731, 3.096], [8.417, 7.136, 4.943], [1.015, 9.084, 0.981], [3.008, 7.565, 8.783], [5.504, 9.662, 6.104], [3.479, 7.031, 0.649], [1.235, 7.252, 8.496], [4.695, 9.448, 4.499], [4.346, 7.616, 4.477], [0.516, 1.511, 3.269], [6.323, 2.341, 0.554], [3.276, 3.753, 3.684], [4.333, 8.391, 9.753], [3.434, 2.062, 3.157], [8.205, 8.727, 6.109], [2.415, 9.554, 1.796], [6.988, 6.817, 4.079], [1.067, 1.236, 6.226], [0.971, 4.104, 5.594], [6.659, 8.587, 6.876], [5.515, 6.44, 5.032], [6.0, 2.104, 8.568], [6.471, 0.61, 4.696], [4.826, 8.414, 3.001], [7.363, 1.557, 7.627], [2.893, 3.644, 5.586], [9.039, 8.651, 4.55], [0.01, 2.641, 6.123], [7.183, 1.094, 9.338], [1.855, 2.5, 2.504], [7.728, 9.584, 3.434], [1.653, 2.8, 6.596], [5.264, 7.898, 6.028], [8.345, 1.869, 0.683], [2.127, 0.446, 0.098], [7.981, 5.403, 8.889], [8.268, 0.37, 5.012], [9.277, 4.302, 8.352], [6.552, 8.051, 2.722], [1.491, 0.502, 4.622], [6.418, 5.182, 9.751], [3.924, 2.466, 4.716], [0.416, 4.487, 3.902], [5.6, 3.709, 9.247], [1.708, 4.247, 2.813], [9.449, 2.97, 4.365], [6.438, 4.816, 8.099], [2.496, 6.613, 7.364], [3.756, 0.06, 0.677], [6.878, 7.158, 5.864], [0.302, 3.26, 2.711], [2.073, 7.663, 1.593], [2.234, 0.852, 3.074], [1.415, 8.943, 8.973], [3.751, 8.392, 1.66], [2.009, 6.457, 0.081], [6.176, 3.995, 1.177], [7.754, 4.79, 1.152], [9.648, 1.362, 4.984], [5.411, 6.807, 3.368], [2.044, 4.746, 4.397], [8.657, 2.842, 7.412], [7.419, 3.148, 1.911], [7.2, 3.452, 3.585], [8.994, 3.408, 1.39], [7.922, 4.42, 7.325], [9.196, 8.303, 1.134], [9.221, 4.62, 0.203], [2.856, 1.698, 5.945], [8.75, 1.517, 8.667], [6.706, 3.189, 7.354], [0.722, 7.605, 0.303], [9.564, 2.938, 9.512], [7.152, 0.378, 6.382], [0.967, 8.662, 4.77], [3.238, 9.38, 8.806]], "H": [[3.591, 4.278, 6.304], [0.357, 6.945, 7.748], [4.88, 1.639, 8.333], [6.725, 7.765, 1.583], [8.154, 8.492, 0.604], [2.067, 5.282, 9.757], [0.282, 5.347, 0.591], [0.475, 4.785, 7.916], [8.956, 7.419, 2.265], [8.141, 4.856, 6.247], [5.452, 8.201, 9.436], [4.988, 6.031, 2.503], [6.877, 9.75, 9.611], [3.67, 6.816, 7.938], [4.427, 3.826, 9.113], [9.151, 6.339, 5.404], [5.853, 6.201, 0.153], [0.85, 8.296, 5.966], [5.166, 5.377, 5.43], [2.316, 5.88, 4.559], [7.306, 4.65, 3.76], [0.665, 5.035, 6.251], [3.56, 4.304, 1.153], [7.876, 5.677, 1.925], [3.034, 9.064, 6.341], [3.258, 7.089, 4.258], [1.695, 7.099, 2.568], [2.175, 2.501, 1.325], [6.633, 8.327, 8.03], [1.893, 4.977, 1.917], [4.666, 7.496, 6.954], [8.168, 3.02, 4.429], [1.829, 3.121, 7.738], [8.195, 6.566, 8.772], [5.683, 5.506, 7.501], [4.285, 2.179, 2.246], [9.076, 8.706, 7.09], [1.418, 7.662, 4.194], [2.877, 3.202, 9.361], [7.155, 6.287, 6.581], [2.527, 5.436, 7.377], [9.496, 5.421, 3.76], [4.122, 6.072, 0.85], [6.017, 3.211, 6.279]], "Si": [[5.912, 2.488, 4.703], [9.01, 0.531, 2.033], [1.682, 2.367, 9.562], [4.536, 4.43, 2.246], [3.981, 0.546, 7.178], [2.483, 7.802, 5.701], [0.263, 0.227, 7.782], [5.247, 1.012, 1.515]]}}, "run_times": ["melt and quenches on learned NEPs in LAMMPS, and an anneal on PET-MAD-S 1.6, 6 runs (129 to 132 atoms): 6,360 to 11,001 s each on 4 vCPUs (AMD EPYC, Intel Xeon).", "r²SCAN+rVV10 relaxation in VASP, 6 runs (129 to 132 atoms): 444 to 941 s each on 16 vCPUs (AMD EPYC, Intel Xeon).", "r²SCAN response to a field in VASP, 4 runs (130 to 132 atoms): 635 to 1,255 s each on 16 vCPUs (AMD EPYC).", "r²SCAN+rVV10 force constants in VASP, 4 runs (130 to 132 atoms): 451 to 793 s each on 16 vCPUs (AMD EPYC, Intel Xeon).", "r²SCAN+rVV10 elastic constants in VASP, with no result: 749 s on 16 vCPUs (AMD EPYC).", "HSE06 levels in VASP, 4 runs (130 to 132 atoms): 36 to 74 s each on 16 vCPUs (AMD EPYC, Intel Xeon).", "r²SCAN optical spectrum in VASP, 4 runs (130 to 132 atoms): 183 to 390 s each on 16 vCPUs (AMD EPYC).", "r²SCAN+rVV10 elastic constants in VASP, 5 runs (129 to 132 atoms): 695 to 1,618 s each on 16 vCPUs (AMD EPYC)."]}